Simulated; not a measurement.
{"formula": "CuGaTeS", "space_group": "Cc", "property": "point defect", "of": {"defect": "F on Te's site"}, "method": {"name": "r²SCAN supercell at one k-point, searched from several starting structures in PBEsol, corrected for its size, and set against HSE06's band edges", "program": "VASP 6.6.1, with our DFT code for the band edges and the permittivity, and pydefect 0.10.1 for the correction"}, "notes": ["Charges from +1 to −1 were calculated, in a supercell of 48 atoms whose images lie 10.6 Å apart. There, at one mean-value k-point, away from Γ, VASP relaxed eleven defect structures with PBEsol, and then, with r²SCAN, the best at each charge that the defect held. A relaxation stops, often at its first step in the second functional, once it is predicted to gain under 4 meV more in the first or 8 meV in the second, and that gain is counted. One that runs out of steps may have up to 50 meV left. The size correction (after Kumagai and Oba) uses a static permittivity of 11.8 to 12.9 by axis.", "F₂ is taken as no richer than at 1000 K and 1 bar, and all else is at 0 K.", "Only the nearest neighbours are listed, so longer bonds may be left out.", "The remaining notes are on the crystal's structure and ground state.", "r²SCAN puts Cu's and Ag's filled d levels too high, so such a compound's gap is typically 0.6 to 1.1 eV too narrow, and can close."], "caution": "Some of these results are doubtful; see the notes after them.", "structure": {"cell": {"a": 8.021, "b": 8.025, "c": 6.854, "beta": 124.91}, "sites": [["Cu", "4a", 0, 0.1517, 0], ["Ga", "4a", 0.0433, 0.3916, 0.4996], ["Te", "4a", 0.1456, 0.1189, 0.7502], ["S", "4a", 0.1524, 0.3752, 0.2495]], "relaxed_in": "r²SCAN", "starting_structure": "a calculated one from the Open Quantum Materials Database"}, "values": {"host_band_gap_eV": 1.62, "stable_charges": [1, -1], "transition_levels": [{"charges": "+1/-1", "above_valence_band_eV": 0.96, "below_conduction_band_eV": 0.66}], "formation_energy_with_fermi_level_at_valence_band_top_eV": {"+1": 0.87, "0": 1.95, "-1": 2.79}, "formation_energy_with_fermi_level_in_mid_gap_eV": 1.68, "growth_for_these_energies": {"favours_the_defect": "most", "chemical_potentials_from_elements_at_0_K_eV": {"F": -3.73, "Te": -0.48}, "in_equilibrium_with": ["the phases into which the crystal would decompose, in its place", "solid CuGaTe₂ from the Materials Project", "solid Cu₅Ga (structure by analogy)", "solid GaF₃ from the Materials Project", "solid GaTe from the Materials Project"]}}, "ground_state": {"method": "r²SCAN", "program": "our DFT code", "energy_above_hull_meV_per_atom": 40, "magnetic_order": "none"}, "notes_on_the_results": {"notes": ["Aligned by the mean electrostatic potential, HSE06's valence-band top lies 0.53 eV below r²SCAN's, and its conduction-band bottom 0.17 eV above r²SCAN's, whose gap is 0.92 eV with the supercell's settings. These values leave out spin–orbit coupling, which narrows the ground state's gap by 0.03 eV. Unless it is said below, a deep level stays put while those edges move, so its depth changes by that edge's shift.", "The level (+1/−1) takes more than one electron at once (negative U), and there the charge 0 lies 0.12 eV higher.", "At a charge of +1, it has 2 Ga at 1.99 to 2.04 Å, where Te had 2 Cu at 2.59 Å and 2 Ga at 2.61 Å (of which 2 Cu are now 3.71 to 3.85 Å away), and lies 1.1 Å off the site. At a charge of −1, it has 1 Ga at 1.83 Å and 1 Cu at 2.60 Å, where Te had 2 Cu at 2.59 Å and 2 Ga at 2.61 Å (of which 1 Cu is now 3.58 Å away and 1 Ga is now 2.85 Å away), and lies 1.2 Å off the site, and one Ga atom has moved 0.7 Å towards the defect's site.", "These energies put the crystal 40 meV per atom above its competing phases of other formulas, so it is taken as level with them, which narrows the chemical potentials' range or fixes them.", "The following capture's numbers are only for information, and aren't settled, since its level may in truth be shallow. At a charge of −1 the defect can capture a hole from the valence-band top, which frees 0.84 eV. Its luminescence isn't settled, since with the atoms held the charge of 0 didn't stay on the defect, so these numbers are only for information. The atoms then rearrange, by 11.4 amu^½ Å in mass-weighted distance, and give 0.30 eV to phonons, so the emission peaks at 0.54 eV. Of that relaxation, 0.03 eV is the correction for the cell's size, mostly for the ions' polarisation beyond it. The motion and its forces are only those within the cell. An atom moves by 1.5 Å or more, so that distance is too long if a like site lies nearer. By the forces that set off that motion, the phonons' mean energy is 13 meV, and so the Huang–Rhys factor is 23. That makes the band 0.15 eV wide at half its height in the cold, and 0.30 eV at 300 K. The two states' parabolas cross 0.25 eV up, which is the classical barrier to capture without light. Any error in HSE06's gap passes into these energies. This capture is at the level (0/−1), 0.84 eV above the valence-band top and 0.78 eV below the conduction-band bottom. That isn't among the levels above, since the state at a charge of 0 misses being stable by 0.12 eV where it comes nearest. In that state, with one unpaired electron and 40% of the atoms' spin on one Ga, it has 2 Ga at 1.88 to 2.22 Å, where Te had 2 Cu at 2.59 Å and 2 Ga at 2.61 Å (of which 2 Cu are now 3.56 to 3.72 Å away), and lies 1.0 Å off the site."], "on_the_method": {"known_error": "Twenty donors' levels were 0.15 eV from measured ones on average, but the seven deeper than 0.1 eV were 0.4 off and the worst 1.4; formation energies were 0.5 eV off for Schottky and Frenkel pairs, nearly all in halides, and a like calculation of neutral oxygen vacancies was 0.8 eV off."}}, "run_times": {"this_property": ["Our DFT code, r²SCAN single point (8 atoms, 60 k-points): 13 s on 4 vCPUs (AMD EPYC).", "Our DFT code, HSE06 single point with band energies (8 atoms, 80 k-points, bands at 4 k-points): 2.7 min on 16 vCPUs (AMD EPYC).", "Our DFT code, r²SCAN single point with band energies (8 atoms, 5×5×5 k-mesh, bands at 4 k-points): 18 s on 4 vCPUs (AMD EPYC).", "Our DFT code, r²SCAN DFPT Γ-point phonons, permittivity and Born charges with their ground state (8 atoms, 128 k-points, further k-points of its own for the field's response): 3.0 min on 16 vCPUs (AMD EPYC).", "pydefect, finite-size charge corrections, 18 runs: 2 to 4 s each on 4 vCPUs (AMD EPYC), summing to 45 s.", "Its runs, timed or not, include those on the perfect crystal, and any on an element, but not those behind its hull of competing phases."]}}